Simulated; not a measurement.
{"formula": "SrAg2MgCl6", "space_group": "R3", "property": "effective masses", "method": {"name": "r²SCAN+rVV10 without spin–orbit coupling or phonons, as the bare bands' conductivity masses, averaged over each edge's carriers at 300 K", "program": "The DFT code and BoltzTraP2 26.3.1", "known_error": "We have no test on bands as narrow as its holes', whose masses depend strongly on the functional, and whose real carriers often hop as small polarons, while in our tests the electrons' masses of 12 semiconductors were 8% off HSE06's."}, "notes": ["A carrier's mass is the harmonic mean over directions.", "The distance to the next band is the least at one k-point, among the states within 0.1 eV of the edge.", "Spin–orbit coupling splits a degenerate valence top, and can make the holes' density-of-states mass lighter.", "The remaining notes are on the crystal's structure and ground state.", "r²SCAN+rVV10 puts Cu's and Ag's filled d levels too high, so such a compound's gap is typically 1 to 2 eV too narrow, and can close."], "values": {"electron_mass_mₑ": 0.4, "electron_masses_by_direction_mₑ": {"in the ab plane": 0.39, "along c": 0.41}, "electron_density_of_states_mass_mₑ": 0.39, "effective_density_of_conduction_states_at_300_K_per_cm3": 6.2e+18, "conduction_bottom_at": "Γ", "distance_to_the_next_conduction_band_eV": 2.27, "hole_mass_mₑ": 3.0, "hole_masses_by_direction_mₑ": {"in the ab plane": 3.5, "along c": 2.4}, "hole_density_of_states_mass_mₑ": 11, "effective_density_of_valence_states_at_300_K_per_cm3": 9.4e+20, "valence_top_at": "Γ", "distance_to_the_next_valence_band_eV": 0.0}, "structure": {"cell": {"a": 6.803, "c": 18.349}, "sites": [["Ag", "3a", 0, 0, 0], ["Ag", "3a", 0, 0, 0.4884], ["Sr", "3a", 0, 0, 0.1966], ["Mg", "3a", 0, 0, 0.6909], ["Cl", "9b", 0.009, 0.7143, 0.6059], ["Cl", "9b", 0.0141, 0.3641, 0.4307]], "relaxed_in": "r²SCAN+rVV10", "starting_structure": "a calculated one from the Alexandria database"}, "ground_state": {"method": "r²SCAN+rVV10", "program": "dft", "energy_above_hull_meV_per_atom": 53, "magnetic_order": "none"}, "notes_on_the_results": {"notes": ["Two bands meet at the valence top, to within 5 meV."]}, "run_times": {"this_property": ["r²SCAN+rVV10 single point with band energies, 3 runs (10 atoms, 50 k-points): from 6 s (bands at 1 k-point) to 24 s (bands at 19 k-points) on 4 vCPUs, summing to 41 s.", "r²SCAN+rVV10 single point with band energies, 4 runs (10 atoms, 50 k-points): from 19 s (bands at 283 k-points) to 20 s (bands at 263 k-points) on 16 vCPUs (Intel Xeon), summing to 77 s.", "BoltzTraP2, band interpolation and Boltzmann transport (10 atoms, 4 bands, 573 irreducible k-points): 25 s on 4 vCPUs (AMD EPYC).", "Together these used 25 vCPU-minutes."]}}